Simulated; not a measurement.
{"formula": "Rb2KHg3F12", "space_group": "P-1", "property": "refractive index and optical absorption", "method": {"name": "r²SCAN by independent particles, moved to HSE06's gap, without excitons, local fields, phonons or spin–orbit coupling", "program": "dft", "known_error": "We have no test on magnets, and in our tests on 54 other crystals with direct gaps over 1.2 eV, it missed the refractive index measured below the gap by 3% on average."}, "notes": ["The onsets share the error of HSE06's gap. We have no test on such magnets, and in our tests on 44 magnetic insulators of 3d metals HSE06 missed the measured gap by 0.7 eV on average.", "Coordinates of k are in the reciprocal axes of the conventional cell.", "The remaining notes are on the crystal's structure and ground state.", "r²SCAN can choose the wrong magnetic order, or give one to a crystal that really has none."], "caution": "Some of these results are doubtful; see the notes after them.", "structure": {"cell": {"a": 7.449, "b": 7.688, "c": 7.901, "alpha": 62.97, "beta": 88.39, "gamma": 61.37}, "sites": [["Rb", "2i", 0.3857, 0.2922, 0.5547], ["K", "1a", 0, 0, 0], ["Hg", "1b", 0, 0, 0.5], ["Hg", "1c", 0, 0.5, 0], ["Hg", "1e", 0.5, 0.5, 0], ["F", "2i", 0.073, 0.3627, 0.8223], ["F", "2i", 0.1076, 0.724, 0.8524], ["F", "2i", 0.1636, 0.7748, 0.4012], ["F", "2i", 0.2481, 0.0465, 0.4947], ["F", "2i", 0.3913, 0.2843, 0.1586], ["F", "2i", 0.415, 0.6388, 0.1777]], "relaxed_in": "r²SCAN", "starting_structure": "a calculated one from the Alexandria database"}, "values": {"refractive_index_at_long_wavelengths": 1.69, "electronic_permittivity": 2.87, "refractive_index_at_589_nm": 1.32, "refractive_index_at_589_nm_by_polarisation": {"at 32° from c": 0.92, "at 28° from a": 1.46, "at 44° from b": 1.57}, "birefringence_at_long_wavelengths": 0.331, "birefringence_at_589_nm": 0.649, "abbe_number": null, "onset_of_direct_absorption_at_1_per_μm_eV": 1.92, "onset_above_band_gap_eV": 0.46, "onset_of_direct_absorption_at_10_per_μm_eV": 2.02, "direct_absorption_at_589_nm_per_μm": 15, "efficiency_of_an_ideal_solar_cell_0.5_μm_thick_by_direct_absorption_percent": 12.4}, "ground_state": {"method": "r²SCAN", "program": "dft", "energy_above_hull_meV_per_atom": 22, "magnetic_order": "ferrimagnetic", "kind_of_order_is_decided_in_this_method": false}, "notes_on_the_results": {"notes": ["Every transition is moved up by 1.24 eV, which makes the least direct gap 1.81 eV, as in HSE06. The band gap in HSE06 is 1.47 eV, and without a phonon or the flip of a spin nothing is absorbed between the two.", "The transition across r²SCAN's least direct gap, at the zone-boundary point k = (0, 0.5, 0), is forbidden or nearly so: its Kane energy 2|p|²/m is under 0.01 eV. No transition at that point up to 3.0 eV higher has a mean Kane energy of 1 eV.", "Some polarisation reaches 1 per μm at 1.82 eV, and at 2.05 eV all of them do, a spread of 0.23 eV. The first polarisation lies at 46° from a and the last at 60° from c, 15° apart.", "Up to 9 eV, the mean ε₂, smoothed by 0.1 eV, has 5 peaks, of which the lowest in energy and the most prominent are 1.4 at 2.0 eV, 1.0 at 3.0 eV, 2.4 at 4.2 eV and 4.8 at 5.0 eV.", "Light of 589 nm lies above the direct gap, so the index there is the real part of a complex one, which we haven't tested and which can change fast with the wavelength. The mean index rises by 0.0160 from 656 to 486 nm, for an Abbe number of 17.3, which doesn't count, since the crystal absorbs at or near those wavelengths.", "The mean indices, the absorption, its onsets and the efficiency are from n and k averaged over the three principal polarisations, whose permittivities are the eigenvalues of the complex tensor. The electronic permittivity is the mean of those eigenvalues in the static limit, and so needn't be the mean index squared. At 589 nm the three polarisations have indices of 0.93, 1.47 and 1.55, and coefficients 4πk/λ of 36, 0.59 and 7.3 per μm. The principal polarisations aren't all linear here, so their indices differ from those of linear ones, which give the birefringence. The onsets that are given for single polarisations are for linear ones, which needn't be these. Where the polarisations differ much, a real film or powder can be far from their mean, depending on its grains' size and orientation. Strong transitions at lower photon energies push at least one polarisation's ε₁ near or below zero there. Local fields and those transitions' lifetimes would move and weaken that resonance, so the values at this wavelength are only rough.", "Sunlight (AM1.5G) offers 30.2 mA/cm² above the band gap of 1.47 eV, of which a film 500 nm thick on a mirror, with no reflection at its front, absorbs 11.8 by direct transitions. With only the radiative loss of a perfect absorber with that gap, a film's efficiency would be 12.4%. That is as uncertain as the absorption near the edge.", "The shift exceeds the gap that it corrects, so the strength of the absorption near the edge is uncertain. Where that absorption is strong, the index is uncertain too, even at long wavelengths. In a magnet one shift for all transitions is crude, and those within an ion's own shell, which colour many such crystals, are missing. If p, d or f levels of Hg form a band edge, spin–orbit coupling mixes them, which can brighten a weak or forbidden transition, though not one that parity forbids, and can shrink the spread between polarisations.", "The remaining notes are on the crystal's structure and ground state.", "The crystal's relaxation moved far from the starting structure.", "The crystal's relaxation began in space group R-3m with 18 atoms in the primitive cell, and didn't keep that symmetry.", "The magnetic order is undecided, since the lowest states are too close to rank with confidence.", "In r²SCAN, a gap as narrow as this crystal's is often half the real one, or less."]}, "run_times": {"this_property": ["HSE06 single point with band energies (18 atoms, 3×3×3 k-mesh, bands at 10 k-points, spin-polarised): 3.6 min on 16 vCPUs (Intel Xeon).", "r²SCAN single point with independent-particle optics, 2 runs (18 atoms, 120 k-points, spin-polarised): 8.1 min (1 k-point for the optics, 26 empty bands) and 96 min (67 empty bands, k·p interpolation between the k-points) on 4 vCPUs (Intel Xeon).", "Together these used 7.9 vCPU-hours."]}}